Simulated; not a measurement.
{"title": "The residual resistivity of amorphous Al3Y", "composition, at.%": {"Al": 75.0, "Y": 25.0}, "the perfect crystal": "Al3Y (D019), P6_3/mmc (194)", "series": ["The residual resistivity of amorphous Y–Al", "The residual resistivity of Al3Y (D019) as it loses its order", "The residual resistivity of amorphous aluminides"], "method": "The Kubo–Greenwood formula, summed by our own script on the levels and velocities of plane-wave PAW DFT in VASP 6.6.1, in r²SCAN, PBEsol and LDA, all on structures that PBEsol relaxed at 400 eV on 2×2×2 k-points. Each method has one self-consistent run on each cell, on 8 other inequivalent k-points, at 400 eV, with a Gaussian smearing of 0.1 eV and the PBE PAW datasets Al and Y_sv. The runs have no spin, and no moments were tried. A periodic cell conducts perfectly by itself, so each one's conductivity, as a mean over directions, was summed with an added scattering rate η of 0.1 to 0.5 eV (a Lorentzian's half width), and fitted to 1/(ρ + aη) + cη. The result is the cells' mean ρ, and the extrapolation is our own. The atoms are at rest, so it leaves out phonons, as well as grain boundaries, surfaces, spin–orbit coupling and localisation beyond the cell.", "structures found by": "Three glasses of 140 atoms in a cube were quenched on the learned potential PET-MAD-XS, which has no spin, with every mass set to 40 u. Each random packing was held at 3200 K for 4 ps, cooled to 960 K at a fixed volume, in 20 ps, and then further at zero pressure. The learned potential PET-MAD relaxed its atoms, and PBEsol then relaxed those and its volume. That is a far faster quench than any real one, and a deposited film may be less dense, differently ordered, partly crystalline or of several phases.", "our tests": "We haven't tested the size of the glass's cell, or the speed of its quench.", "lab check": "This method missed its lab check on glasses. r²SCAN (or PBEsol, for one with moments) was off by a factor of 1.5 on average, where our limit for passing is 1.35, against the measured resistivities of 14 amorphous alloys of transition metals with Si, Al or N. It was too low for 12 of them, and sevenfold too low for the richest in Si. It also put two of Ti with Si in the wrong order, among three pairs that differ only in composition. All were of two elements, only one had N, and none had Cu, Ru, Rh, Ir, B, C, O or two transition metals.", "results": {"r²SCAN": {"the residual resistivity, in µΩ·cm": 130, "the same from each cell alone, µΩ·cm": [128, 143, 120], "the same from η of 0.2 to 0.6 eV, µΩ·cm": 130, "states at the Fermi level, per eV and atom": 0.45, "the perfect crystal's states there": 0.37, "energy over the perfect crystal, eV per atom": 0.198}, "PBEsol": {"the residual resistivity, in µΩ·cm": 127, "the same from each cell alone, µΩ·cm": [125, 138, 117], "the same from η of 0.2 to 0.6 eV, µΩ·cm": 126, "states at the Fermi level, per eV and atom": 0.49, "the perfect crystal's states there": 0.41, "energy over the perfect crystal, eV per atom": 0.192}, "LDA": {"the residual resistivity, in µΩ·cm": 127, "the same from each cell alone, µΩ·cm": [125, 138, 117], "the same from η of 0.2 to 0.6 eV, µΩ·cm": 127, "states at the Fermi level, per eV and atom": 0.5, "the perfect crystal's states there": 0.41, "energy over the perfect crystal, eV per atom": 0.197}}, "the methods' range, as % of their mean": 2, "each element's rough share of the states at the Fermi level within the atoms' spheres, in r²SCAN, %": {"Al": 31, "Y": 69}, "the relaxed cells, in PBEsol": {"density, g/cm³": 3.51, "the perfect crystal's density, g/cm³": 3.68, "swelling over the perfect crystal with as many atoms, % by volume (unsure by 0.5 points or more)": 4.8, "shortest and typical distance from an atom of the first element to the nearest of the second, Å": {"Y–Y": [3.27, 3.55], "Y–Al": [2.76, 2.96], "Al–Al": [2.48, 2.64]}}, "the first cell": {"vectors, Å": [[14.113, 0.0, 0.0], [0.0, 14.113, 0.0], [0.0, 0.0, 14.113]], "atoms, Å": [["Al", 0.65, 9.89, 0.78], ["Al", 3.57, 1.05, 10.42], ["Al", 10.78, 8.07, 7.97], ["Al", 13.67, 7.0, 11.85], ["Al", 9.5, 11.1, 10.81], ["Al", 4.13, 1.33, 3.9], ["Al", 5.91, 2.6, 7.11], ["Al", 5.63, 3.82, 4.78], ["Al", 3.35, 9.44, 1.21], ["Al", 3.98, 7.82, 3.14], ["Al", 8.79, 12.81, 7.33], ["Al", 6.97, 5.94, 10.33], ["Al", 9.86, 8.14, 3.95], ["Al", 5.94, 3.12, 2.36], ["Al", 9.86, 1.03, 8.12], ["Al", 11.91, 4.37, 1.15], ["Al", 6.75, 4.93, 0.17], ["Al", 8.47, 10.99, 0.59], ["Al", 5.19, 2.02, 12.4], ["Al", 11.85, 2.58, 7.12], ["Al", 6.25, 11.5, 6.91], ["Al", 10.7, 1.57, 0.06], ["Al", 13.98, 5.75, 3.33], ["Al", 2.94, 3.76, 11.97], ["Al", 13.16, 1.76, 5.05], ["Al", 5.04, 11.56, 0.38], ["Al", 0.75, 12.07, 6.92], ["Al", 4.61, 9.23, 7.29], ["Al", 2.33, 7.65, 7.67], ["Al", 12.29, 1.17, 9.64], ["Al", 4.66, 11.79, 10.04], ["Al", 2.36, 11.96, 0.96], ["Al", 10.49, 3.54, 9.45], ["Al", 14.07, 13.34, 4.72], ["Al", 13.45, 7.46, 0.63], ["Al", 4.89, 13.27, 12.27], ["Al", 12.11, 1.3, 2.65], ["Al", 8.09, 7.12, 13.21], ["Al", 5.17, 5.16, 12.11], ["Al", 6.64, 5.25, 7.66], ["Al", 6.49, 12.23, 2.38], ["Al", 0.74, 9.39, 11.41], ["Al", 1.71, 7.13, 1.93], ["Al", 8.32, 10.3, 3.1], ["Al", 14.03, 8.33, 8.82], ["Al", 2.45, 13.87, 13.28], ["Al", 2.21, 12.89, 10.87], ["Al", 12.57, 10.09, 7.37], ["Al", 11.84, 5.34, 7.5], ["Al", 7.95, 2.27, 9.53], ["Al", 9.75, 1.73, 11.62], ["Al", 0.01, 3.19, 2.84], ["Al", 4.97, 6.89, 8.73], ["Al", 12.75, 9.42, 13.17], ["Al", 3.4, 3.51, 6.08], ["Al", 3.01, 5.22, 8.05], ["Al", 9.46, 5.4, 11.26], ["Al", 8.13, 3.02, 4.01], ["Al", 3.22, 13.08, 8.17], ["Al", 2.52, 13.65, 5.28], ["Al", 5.15, 13.71, 5.86], ["Al", 5.26, 9.21, 9.93], ["Al", 8.85, 13.53, 10.04], ["Al", 1.66, 7.87, 13.42], ["Al", 3.94, 12.7, 3.12], ["Al", 11.59, 6.88, 2.42], ["Al", 13.08, 10.72, 4.78], ["Al", 3.29, 11.21, 6.25], ["Al", 11.61, 6.55, 10.11], ["Al", 9.27, 8.39, 1.22], ["Al", 12.27, 0.52, 12.3], ["Al", 13.94, 12.04, 2.17], ["Al", 9.92, 2.75, 2.22], ["Al", 9.16, 5.95, 8.61], ["Al", 7.51, 0.87, 6.19], ["Al", 0.41, 5.84, 8.79], ["Al", 7.44, 3.55, 11.81], ["Al", 10.0, 9.65, 12.96], ["Al", 13.51, 3.43, 9.12], ["Al", 2.24, 2.26, 0.02], ["Al", 11.67, 12.73, 3.67], ["Al", 7.34, 11.0, 9.17], ["Al", 7.15, 7.9, 3.85], ["Al", 9.89, 6.41, 5.99], ["Al", 1.64, 2.03, 4.79], ["Al", 9.99, 10.58, 8.33], ["Al", 4.41, 3.63, 0.31], ["Al", 9.47, 4.22, 13.66], ["Al", 7.17, 13.22, 14.08], ["Al", 7.31, 0.49, 11.81], ["Al", 1.68, 7.28, 4.77], ["Al", 11.46, 12.82, 10.45], ["Al", 13.48, 2.05, 0.21], ["Al", 3.67, 1.45, 7.75], ["Al", 0.6, 4.66, 11.14], ["Al", 6.78, 0.68, 3.45], ["Al", 0.93, 9.46, 6.35], ["Al", 13.95, 12.83, 9.63], ["Al", 12.16, 13.39, 0.84], ["Al", 2.09, 3.15, 9.24], ["Al", 7.73, 12.55, 4.77], ["Al", 5.73, 5.85, 2.74], ["Al", 5.73, 7.89, 12.16], ["Al", 7.5, 5.67, 5.07], ["Al", 13.82, 8.56, 3.03], ["Y", 7.73, 2.02, 0.32], ["Y", 10.11, 10.79, 5.38], ["Y", 5.45, 10.27, 4.38], ["Y", 12.0, 13.07, 7.3], ["Y", 4.74, 0.59, 1.01], ["Y", 2.73, 6.83, 10.85], ["Y", 1.38, 0.43, 2.22], ["Y", 9.93, 12.94, 12.99], ["Y", 1.87, 10.53, 3.72], ["Y", 7.54, 8.29, 7.04], ["Y", 9.32, 13.57, 2.15], ["Y", 11.43, 4.26, 4.35], ["Y", 11.56, 10.23, 1.78], ["Y", 5.1, 3.59, 9.69], ["Y", 8.87, 3.56, 6.84], ["Y", 12.12, 9.85, 10.4], ["Y", 12.05, 3.69, 12.07], ["Y", 6.14, 14.04, 8.86], ["Y", 4.55, 6.52, 5.73], ["Y", 0.66, 1.0, 7.57], ["Y", 6.29, 8.81, 1.09], ["Y", 0.49, 4.47, 6.12], ["Y", 8.77, 5.62, 2.16], ["Y", 6.85, 10.96, 12.08], ["Y", 0.78, 4.89, 0.02], ["Y", 4.06, 6.58, 0.23], ["Y", 8.73, 8.34, 10.4], ["Y", 0.73, 1.61, 11.45], ["Y", 12.6, 7.62, 5.46], ["Y", 14.01, 12.17, 12.83], ["Y", 2.98, 4.2, 2.99], ["Y", 3.41, 10.25, 12.45], ["Y", 2.14, 10.4, 9.05], ["Y", 10.13, 0.84, 5.04], ["Y", 11.04, 6.85, 13.33]]}, "run_times": ["melting and quenching, on the learned potential PET-MAD-XS, 3 runs (140 atoms): 616 to 752 s each on 4 vCPUs (Intel Xeon).", "relaxations with the learned potential PET-MAD, and not DFT, 4 runs (140 to 192 atoms): 16 to 39 s each on 4 vCPUs (AMD EPYC, Intel Xeon).", "PBEsol relaxation, in VASP, 4 runs (140 to 192 atoms): 1,065 to 2,150 s each on 32 vCPUs (AMD EPYC).", "r²SCAN single point with optical matrix elements, in VASP, 6 runs (140 to 192 atoms): 667 to 2,540 s each on 32 vCPUs (AMD EPYC).", "PBEsol single point with optical matrix elements, in VASP, 6 runs (140 to 192 atoms): 396 to 1,610 s each on 32 vCPUs (AMD EPYC).", "LDA single point with optical matrix elements, in VASP, 6 runs (140 to 192 atoms): 488 to 1,427 s each on 32 vCPUs (AMD EPYC)."]}